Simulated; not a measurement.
{"what": "The passage of one Si atom through monolayer h-BN with a six-atom hole (one ring) whose 6 rim atoms each carry one H.", "series": ["Non-metal atoms through monolayer h-BN with a six-atom hole (one ring) whose 6 rim atoms each carry one H (the atom changes)", "Si atoms through openings in monolayer h-BN (the opening changes)", "Si atoms through sheets with a six-atom hole (one ring) whose 6 rim atoms each carry one H (the sheet changes)"], "method": "Plane-wave PAW DFT in VASP 6.6.1, with Gaussian smearing of 0.01 eV, and a correction of the energy for the cell's dipole. Structures, and every value that names no other method, are from r²SCAN+rVV10 on Γ alone, at its own lattice constant. Structures, paths and vibrations are on quicker settings (450 eV, coarser grids and softer datasets), and the values under energies are single points at 500 eV. At each minimum and top the next lower total moment was tried too. So was the next higher, if the free guest and the empty sheet have that much, if moments were opposed, or if the gap for turning a spin was under 1.2 eV. Where a low-lying state had two or more unpaired electrons on separate atoms, one start with those opposed was tried as well. The values of HSE06+D3(BJ), rev-vdW-DF2, RPBE+D3(0) are single points at those structures, from r²SCAN+rVV10's lowest spin state and any of another total within 0.4 eV, and not their own minima or saddles. D3 is added by the library dftd3, with no three-body term. The periodic cell is neutral, with one guest, and the sheet free-standing, with no substrate or field. Spin is collinear, with no spin–orbit coupling. Energies are static, with no zero-point or thermal terms, except where they say so.", "search": "The learned potential PET-MAD-S 1.6 proposed the structures: it dropped the atom on up to ten spots of each face (or of one, where they're alike) and put it at 16 random places in the sheet, all within 3.5 Å of the defect's middle, and relaxed 1 way through, of which 1 had its minima relaxed in DFT. The minima and tops given here were then relaxed in r²SCAN+rVV10, with every atom free and the cell fixed, by our own optimiser. A hop's images were roughly relaxed across it, each with a spring to its proposed place, and its saddle was then converged with no spring. A saddle's order was tested only in the guest's own vibrations. The atom was also dropped into the widest channel in r²SCAN+rVV10 itself, and straight over the potential's best landing if that lay within the sheet and no other drop had reached it. The potential disfavours an unbonded atom, so DFT also tried it in the widest straight channel, which promised no lower way. The path is the lowest over all those hops, which may be joined through copies by symmetry. Hops that looked far lower than the highest weren't climbed. No path was tried on which the atom stays behind in place of one of the sheet's, or carries one away, so a lower route may exist.", "lab_check": "This kind missed its only measured barrier: r²SCAN+rVV10 gives 4.2 eV for H through flat graphene, four times the 1.0 eV that one lab infers for it (Sun et al., arXiv:1912.09220), perhaps of another process. H's binding to graphene is within 3% of a value inferred from its lifetime on graphite, and Si's bond in graphene's vacancy within 4% of its imaged length. Six of seven observed sites or moments are right. The exception is H on h-BN, which is seen on B in a thin film, and here rests unbonded. Nothing is checked for the chalcogenides, or for a barrier at a defect.", "known_errors": "The search can miss a lower path or minimum. Two random cases that were searched again, harder and from another seed, gave the same within 1 meV, which is too few to say how often. The cell's size is still untested for atoms. The other functionals are at the main one's lattice constant, so part of their spread is strain. In graphene and h-BN, RPBE gains about 0.8 eV for each Å by which the sheet's bonds lengthen in all, which can be most of a low barrier, and rev-vdW-DF2 a third of that. ", "definitions": "A minimum counts if the guest has pulled none of the sheet's atoms from its place and lies within 4.3 Å of the defect's axis, or else only where no other was found. A landing is the lowest such one that an atom dropped from that side relaxed into, which can lie within the sheet, or any lower one on the paths at over 0.5 Å from the middle on that side, if the way from there has the same top. A barrier is the path's top over that landing, so it leaves out the energy to get away again afterwards. The binding energy is the free atom's and the empty sheet's, less that of the deepest minimum that counts, which needn't lie on the path. A height is over the sheet's middle plane, as that lies about the atom. ", "empty_sheet": {"cell": "B33N33H6", "lattice_constant_A": 2.498, "faces_are_alike": true, "widest_straight_channel_radius_to_the_nuclei_A": 1.72, "buckling_A": 0.01, "cell_moment_muB": 0, "gap_between_the_cells_levels_at_Γ_eV": {"r²SCAN+rVV10": 4.93, "HSE06+D3(BJ)": 5.62}, "about": "It was relaxed from the lowest form that an earlier search, in our DFT code, had found from starts near the plain cut. One whose atoms have hopped to other sites could be lower.", "largest_move_as_the_opening_relaxed_A": 0.17}, "free_atom_moment_muB": {"r²SCAN+rVV10": 2.0, "HSE06+D3(BJ)": 2.0, "rev-vdW-DF2": 2.0, "RPBE+D3(0)": 2.0}, "outcome": "There is no barrier to give, as no path gave a reliable top.", "energies": {"binding_energy_eV": {"r²SCAN+rVV10": 0.98, "HSE06+D3(BJ)": 1.05, "rev-vdW-DF2": 1.2, "RPBE+D3(0)": 1.03}, "deepest_minimum_over_an_adatom_on_the_perfect_sheet_eV": {"r²SCAN+rVV10": -0.23, "HSE06+D3(BJ)": -0.27, "rev-vdW-DF2": -0.43, "RPBE+D3(0)": -0.37}}, "agreement": {"binding_energy": "The 4 functionals span 0.22 eV (22% of r²SCAN+rVV10's value), and agree on the sign."}, "landing_from_above": {"height_A": 1.57, "nearest_neighbours_A": {"N": [2.08], "B": [2.08, 2.29]}, "moment_in_the_guest's_paw_sphere_muB": 0.0, "guest_bader_charge_e": 0.63, "largest_move_of_a_sheet_atom_A": 1.25, "cell_moment_muB": 0, "gap_between_the_cells_levels_at_Γ_eV": {"r²SCAN+rVV10": 2.35, "HSE06+D3(BJ)": 3.04}}, "held_in_the_widest_channel": {"about": "In r²SCAN+rVV10 on the quicker settings, with the atom held at the height at which that is narrowest, and all else roughly relaxed on a spring. It needn't be a minimum or a saddle.", "over_the_free_atom_eV": 0.48}, "lower_minimum_with_an_atom_of_the_sheet_out_of_its_place": {"under_the_deepest_that_counts_on_the_quicker_settings_eV": 0.78, "height_A": 1.17, "from_the_axis_A": 1.35, "nearest_neighbours_A": {"H": [1.51], "B": [2.05]}, "sheet_bonds_opened": ["B–H from 1.20 to 2.72 Å"]}, "structures": {"about": "Cartesian positions in Å, from r²SCAN+rVV10, of the guest and then of 24 of the sheet's atoms about its way.", "cell": [[14.99, 0.0, 0.0], [-7.495, 12.982, 0.0], [0.0, 0.0, 14.0]], "empty": ["B -1.25 3.61 0.00", "N 0.00 2.95 0.00", "N -1.25 5.06 0.00", "B 2.50 -2.89 0.00", "N 2.55 -1.47 0.00", "B 2.53 1.46 0.01", "N 3.75 0.73 0.00", "B 1.25 3.61 0.00", "N 2.51 2.88 0.00", "N 1.25 5.06 0.00", "B 3.75 -0.72 0.00", "B 5.00 1.45 0.00", "B 3.75 3.61 0.00", "N -3.75 0.73 0.00", "N -2.55 -1.47 -0.01", "B -2.53 1.46 0.00", "N -2.51 2.88 0.00", "B 0.00 -2.92 0.00", "H 0.00 -1.72 0.00", "H -1.68 -0.97 -0.01", "H -1.49 0.86 0.00", "H 0.00 1.94 0.00", "H 1.49 0.86 0.01", "H 1.68 -0.97 0.01"], "landing_from_above": ["Si 1.39 2.09 1.36", "B -1.25 3.60 -0.09", "N 0.04 2.90 -0.24", "N -1.24 5.04 -0.03", "B 2.50 -2.89 0.12", "N 2.55 -1.47 0.07", "B 2.40 1.37 -0.32", "N 3.73 0.71 -0.10", "B 1.27 3.68 -0.29", "N 2.48 2.90 -0.22", "N 1.25 5.10 -0.23", "B 3.75 -0.72 0.01", "B 4.96 1.42 -0.04", "B 3.76 3.61 -0.10", "N -3.75 0.73 0.06", "N -2.55 -1.47 0.17", "B -2.52 1.45 0.00", "N -2.49 2.88 -0.04", "B 0.00 -2.92 0.20", "H 0.00 -1.73 0.26", "H -1.68 -0.97 0.19", "H -1.48 0.86 -0.02", "H 0.03 2.02 -0.73", "H 1.70 0.96 -1.23", "H 1.68 -0.95 0.07"]}, "run_times": ["r²SCAN+rVV10 relaxations of the perfect sheet's unit in VASP, at eight lattice constants (2 atoms): 412 s on 8 vCPUs (AMD EPYC).", "r²SCAN+rVV10 relaxation in VASP, with any trials of other spin states, 11 runs (72 to 73 atoms): 176 to 14,300 s each on 16 vCPUs (AMD EPYC, Intel Xeon).", "a search for resting places and paths, by the learned potential PET-MAD-S 1.6 (73 atoms): 1,059 s on 8 vCPUs (AMD EPYC).", "r²SCAN+rVV10 relaxation of one image across its path, in VASP, 32 runs (73 atoms): 377 to 3,142 s each on 16 vCPUs (AMD EPYC, Intel Xeon).", "r²SCAN+rVV10 search for a saddle in VASP, which didn't settle, 2 runs (73 atoms): 2,728 to 3,051 s each on 16 vCPUs (AMD EPYC, Intel Xeon).", "r²SCAN+rVV10 search for a saddle in VASP, with the guest's vibrations and any trials of other spin states there, 3 runs (73 atoms): 1,052 to 2,550 s each on 16 vCPUs (AMD EPYC, Intel Xeon).", "r²SCAN+rVV10 search for the lowest crossing of two spin states, in VASP, 2 runs (73 atoms): 4,698 to 13,703 s each on 16 vCPUs (AMD EPYC, Intel Xeon).", "single points in VASP, with any trials of other spin states, by r²SCAN+rVV10, rev-vdW-DF2, RPBE+D3(0), 4 runs (72 to 73 atoms): 350 to 909 s each on 16 vCPUs (AMD EPYC).", "single points in VASP, with any trials of other spin states, by r²SCAN+rVV10, HSE06+D3(BJ), 4 runs (72 to 73 atoms): 269 to 727 s each on 32 vCPUs (AMD EPYC).", "single points in VASP, with any trials of other spin states, by r²SCAN+rVV10 (72 atoms): 241 s on 16 vCPUs (AMD EPYC).", "single points in VASP, with any trials of other spin states, by r²SCAN+rVV10, rev-vdW-DF2, RPBE+D3(0) (1 atoms): 586 s on 8 vCPUs (AMD EPYC).", "single points in VASP, with any trials of other spin states, by r²SCAN+rVV10, HSE06+D3(BJ) (1 atoms): 366 s on 8 vCPUs (AMD EPYC).", "single points in VASP, with any trials of other spin states, by r²SCAN+rVV10 (1 atoms): 328 s on 8 vCPUs (AMD EPYC)."]}